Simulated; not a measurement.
{"formula": "Ca3La4O9", "space_group": "R3", "property": "relaxed structure and formation energy", "method": {"name": "r²SCAN", "program": "dft", "known_error": "On oxides and halides in our tests, it missed measured formation enthalpies by 0.07 eV per atom and volumes by 1% on average. Its competing phases and elements may have used one too. Put on one zero, their energies agreed within 0.13 meV per atom in nine of ten, but about one magnetic run in fifty ended in another state."}, "notes": ["The hull is built from a list of measured and predicted phases of these elements, in the same method. Most of those were relaxed by a learned potential and then loosely by DFT, which in a few left the potential's cell as it was.", "A label such as Ca1 counts that element's sites, in the structure's order.", "The formation energy is relative to fcc Ca, double hcp La and O₂ molecules.", "Our list of phases has no other structure of this formula, so none was compared.", "The gap in r²SCAN is typically 20 to 30% too narrow, by our tests."], "caution": "Some of these results are doubtful; see the notes after them.", "values": {"formation_energy_eV_per_atom": -3.323, "energy_above_hull_meV_per_atom": 186, "cohesive_energy_eV_per_atom": 6.29, "band_gap_eV": 3.85, "gap_is_direct": true, "least_direct_gap_eV": 3.85, "density_g_per_cm3": 4.88, "volume_Å3_per_atom": 17.45, "magnetic_order": "none", "dimensions_of_bonding": 3, "is_polar": true, "nearest_neighbours_Å": {"Ca–O": 2.26, "La–O": 2.28}, "neighbours": {"Ca1": "6 O (3 at 2.29 and 3 at 2.85 Å) [CaO₆ octahedron, uneven bonds, angles 73 to 104°]", "Ca2 and Ca3": "6 O (3 at 2.26 to 2.29 and 3 at 2.77 to 2.82 Å) [CaO₆ octahedron, uneven bonds, angles 72 to 111°]", "La1": "6 O (3 at 2.34 and 3 at 2.51 Å) [LaO₆ octahedron, angles 80 to 96°]", "La2": "6 O (3 at 2.32 and 3 at 2.59 Å) [LaO₆ trigonal prism]", "La3": "6 O (3 at 2.28 and 3 at 2.92 Å) [distorted LaO₆ trigonal prism]", "La4": "6 O (3 at 2.38 and 3 at 2.42 Å) [LaO₆ octahedron]", "O1": "3 La (1 at 2.28, 1 at 2.51 and 1 at 2.59 Å) and 1 Ca at 2.29 Å", "O2": "3 Ca (1 at 2.26, 1 at 2.77 and 1 at 2.85 Å) and 2 La at 2.34 and 2.38 Å", "O3": "2 Ca at 2.29 and 2.82 Å and 3 La (1 at 2.32, 1 at 2.42 and 1 at 2.92 Å)"}, "shortest_distances_of_other_pairs_Å": {"Ca–La": 3.34, "La–La": 3.46, "Ca–Ca": 3.72}, "lowest_mixture_of_other_formulas": [{"formula": "La2O3", "space_group": "P-3m1", "share_of_atoms": 0.625, "formation_energy_eV_per_atom": -3.683, "structure_is_from": "the Materials Project"}, {"formula": "CaO", "space_group": "Fm-3m", "share_of_atoms": 0.375, "formation_energy_eV_per_atom": -3.219, "structure_is_from": "the Materials Project"}], "energy_above_that_mixture_meV_per_atom": 186}, "structure": {"cell": {"a": 6.029, "c": 26.612}, "sites": [["Ca", "3a", 0, 0, 0], ["Ca", "3a", 0, 0, 0.1808], ["Ca", "3a", 0, 0, 0.5635], ["La", "3a", 0, 0, 0.3064], ["La", "3a", 0, 0, 0.4365], ["La", "3a", 0, 0, 0.7376], ["La", "3a", 0, 0, 0.8722], ["O", "9b", 0.0229, 0.6668, 0.036], ["O", "9b", 0.0269, 0.3381, 0.9225], ["O", "9b", 0.0233, 0.6948, 0.4857]], "relaxed_in": "r²SCAN", "before_relaxation": {"source": "a guess, made by putting other elements into a known structure and scaling its cell", "space_group": "R3", "cell": {"a": 6.21, "c": 24.758}, "sites": [["Ca", "3a", 0, 0, 0], ["Ca", "3a", 0, 0, 0.1666], ["Ca", "3a", 0, 0, 0.5761], ["La", "3a", 0, 0, 0.3039], ["La", "3a", 0, 0, 0.4252], ["La", "3a", 0, 0, 0.7429], ["La", "3a", 0, 0, 0.8647], ["O", "9b", 0.018, 0.5963, 0.0311], ["O", "9b", 0.0944, 0.3356, 0.917], ["O", "9b", 0.0957, 0.7489, 0.4731]]}}, "notes_on_the_results": {"notes": ["DFT reaches this structure both by itself and after a learned potential has taken the relaxation's first steps. Its relaxation looked for no distortion of lower symmetry, except any that an order of spins or orbitals brings. A separate calculation of its harmonic phonons, in the same method, gave an imaginary mode. That may mean that the crystal would distort at 0 K. These values are for the structure as given.", "The crystal's relaxation moved far from the starting structure.", "Through its 6 O, Ca1 shares a face with 1 La, edges with 3 La, and corners with 6 Ca (Ca–O–Ca 120 to 144°) and 6 La. Through their 6 O, Ca2 and Ca3 each share a face with 1 La, edges with 3 Ca and 3 La, and corners with 3 Ca (Ca–O–Ca 120 to 144°) and 6 La. Through its 6 O, each La shares faces with 0 to 1 Ca and 1 La, edges with 0 to 6 Ca and 0 to 3 La, and corners with 0 to 9 Ca and 3 to 6 La (La–O–La 130 to 138°).", "No moments survive from a start with parallel spins.", "The band gap is direct, at Γ."]}, "run_times": {"relaxation_and_ground_state": ["The learned potential PET-MAD, first guess at the structure, which DFT may not use (16 atoms): 12 s on 4 vCPUs (AMD EPYC).", "r²SCAN single point, 2 runs (16 atoms, spin-polarised): 13 s (32 k-points) and 16 s (49 k-points) on 4 vCPUs (AMD EPYC).", "r²SCAN single point (16 atoms, 196 k-points): 9 s on 16 vCPUs (AMD EPYC).", "r²SCAN relaxation, 3 runs (16 atoms): from 9 s (25 k-points, 2 steps) to 16 s (25 k-points, 8 steps) on 4 vCPUs (AMD EPYC), summing to 40 s.", "r²SCAN single point with band energies (16 atoms, 32 k-points, bands at 50 k-points): 12 s on 16 vCPUs (AMD EPYC).", "r²SCAN single point with band energies (16 atoms, 32 k-points, bands at 3 k-points): 8 s on 4 vCPUs (AMD EPYC).", "Together these used 12 vCPU-minutes."]}}